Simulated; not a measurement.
{"formula": "Ca4Ga2Sn5", "space_group": "P2/m", "property": "electric field gradients and quadrupole couplings", "method": {"name": "r²SCAN", "program": "dft", "known_error": "In our tests on 74 crystals, 83 quadrupole couplings of various elements lay typically 10% from the measured ones, and within 25% four times in five, though small ones can be far off."}, "notes": ["The gradients are for atoms at rest. Vzz is the tensor's principal value of largest size. A coupling is the size of eQVzz/h, for the isotope's tabulated quadrupole moment Q (Stone, IAEA, INDC(NDS)-0833, 2021). A site's number counts its element's sites in the structure's order.", "Spin–orbit coupling is left out, which can move the gradients at and beside Sn. In our tests it moved some heavy elements' by next to nothing, and Bi's in Bi₂Se₃ by over half."], "caution": "Some of these results are doubtful; see the notes after them.", "structure": {"cell": {"a": 7.962, "b": 3.482, "c": 10.217, "beta": 93.49}, "sites": [["Ca", "2m", 0.2249, 0, 0.5636], ["Ca", "2m", 0.326, 0, 0.1127], ["Ga", "2n", 0.4415, 0.5, 0.3743], ["Sn", "1b", 0, 0.5, 0], ["Sn", "2n", 0.0823, 0.5, 0.3041], ["Sn", "2n", 0.3193, 0.5, 0.8294]], "relaxed_in": "r²SCAN", "starting_structure": "a calculated one from the Alexandria database"}, "values": {"sites": {"Ca1": {"Vzz_1e21_V_per_m2": -0.58, "asymmetry": 0.85, "isotope": "43Ca", "quadrupole_coupling_size_MHz": 0.575, "highest_NQR_line_MHz": 0.114}, "Ca2": {"Vzz_1e21_V_per_m2": 0.71, "asymmetry": 0.58, "isotope": "43Ca", "quadrupole_coupling_size_MHz": 0.7, "highest_NQR_line_MHz": 0.145}, "Ga": {"Vzz_1e21_V_per_m2": 3.99, "asymmetry": 0.36, "Vzz_axis": "along b", "isotope": "69Ga", "quadrupole_coupling_size_MHz": 16.5, "highest_NQR_line_MHz": 8.41}, "Sn1": {"Vzz_1e21_V_per_m2": -13.6, "asymmetry": 0.92}, "Sn2": {"Vzz_1e21_V_per_m2": -16.0, "asymmetry": 0.19}, "Sn3": {"Vzz_1e21_V_per_m2": -15.6, "asymmetry": 0.03}}}, "ground_state": {"method": "r²SCAN", "program": "dft", "energy_above_hull_meV_per_atom": 125, "magnetic_order": "none"}, "notes_on_the_results": {"notes": ["By Löwdin's projections, Ga's p orbital along the axis of Vzz holds 0.71 electrons, and the two across it 0.76 each on average. These counts move charge from anions to cations, so they compare only between sites with like neighbours, and to about 0.03 electron. In our tests an imbalance of under 0.2 electron followed the gradient poorly.", "At Ca1, Ca2, Sn1, Sn2 and Sn3, a coarser mesh of k-points may change the gradient by up to a quarter, or by 0.04 × 10²¹ V/m² where it is small.", "Where the asymmetry is near 1, Vzz's sign and axis say little."]}, "run_times": {"this_property": ["r²SCAN single point with electric field gradients, 2 runs (11 atoms): 19 s (320 k-points) and 42 s (630 k-points) on 16 vCPUs (Intel Xeon).", "r²SCAN single point (11 atoms, 320 k-points): 32 s on 16 vCPUs (Intel Xeon).", "Together these used 25 vCPU-minutes."]}}